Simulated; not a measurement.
{"formula": "ScSiSe3", "space_group": "R-3", "property": "point defect", "of": {"defect": "P on Se's site"}, "method": {"name": "HSE06 supercell at one k-point, with the atoms held where r²SCAN+rVV10 left them after a search in PBEsol, and corrected for its size", "program": "VASP 6.6.1, with our DFT code for the band gap and the permittivities, and pydefect 0.10.1 for the correction", "known_error": "Only two deep acceptors' levels were checked, which were 0.06 and 0.13 eV deeper than measured; it binds localised holes less deeply than our study in r²SCAN, by up to 2 eV in the widest gaps."}, "notes": ["Charges from +1 to −1 were calculated, in a supercell of 50 atoms whose images lie 10.0 Å apart. There, at one mean-value k-point, away from Γ, VASP relaxed ten defect structures with PBEsol, and then, with r²SCAN+rVV10, the best at each charge that the defect held. A relaxation stops, often at its first step in the second functional, once it is predicted to gain under 4 meV more in the first or 8 meV in the second, and that gain is counted. One that runs out of steps may have up to 50 meV left. The size correction (after Kumagai and Oba) uses a static permittivity of 5.7 to 14.7 by axis.", "Only the nearest neighbours are listed, so longer bonds may be left out.", "The remaining notes are on the crystal's structure and ground state.", "The gap in r²SCAN+rVV10 is typically 20 to 30% too narrow, by our tests."], "caution": "Some of these results are doubtful; see the notes after them.", "values": {"host_band_gap_eV": 2.03, "stable_charges": [1, 0, -1], "transition_levels": [{"charges": "+1/0", "above_valence_band_eV": 0.98, "below_conduction_band_eV": 1.05}, {"charges": "0/-1", "above_valence_band_eV": 1.05, "below_conduction_band_eV": 0.98}]}, "structure": {"cell": {"a": 6.492, "c": 19.977}, "sites": [["Sc", "6c", 0, 0, 0.1664], ["Si", "6c", 0, 0, 0.4437], ["Se", "18f", -0.0004, 0.34, 0.5857]], "relaxed_in": "r²SCAN+rVV10", "starting_structure": "a guess, made by putting other elements into another crystal's structure, and relaxing or resizing it with learned potentials"}, "ground_state": {"method": "r²SCAN+rVV10", "program": "our DFT code", "energy_above_hull_meV_per_atom": 0, "magnetic_order": "none"}, "notes_on_the_results": {"notes": ["VASP then ran HSE06 on four of the defect's structures and on the perfect cell, with the atoms held. Those are the states that were stable in r²SCAN or might become so, and the hybrid hasn't tested any other charge. The valence-band top is the perfect cell's highest level, moved by r²SCAN's step from its k-point to the true top, and the gap of 2.0 eV is HSE06's by our DFT code.", "As the Fermi level rises through the gap, the defect's charge goes from +1 to 0, then −1. (+1/0) lies 0.98 eV above the valence-band top and 1.05 eV below the conduction-band bottom. (0/−1) lies 1.05 eV above the valence-band top and 0.98 eV below the conduction-band bottom.", "Counting from the valence-band top, the study from r²SCAN+rVV10's energies, in the same gap, has (+1/0) unsettled at 0.76 eV; (0/−1) at 1.00 eV. That study's energy at a charge of 0 isn't plain r²SCAN's, whose self-interaction tends to spread a carrier. The trapped hole's energy is taken from its orbital, as calculated in the same structure without that carrier.", "At a charge of −1, it has 1 Si at 2.17 Å and 2 Sc at 2.59 Å, where Se had 1 Si at 2.29 Å and 2 Sc at 2.74 Å. At a charge of 0, with one unpaired electron and 56% of the atoms' spin on one P, it has 1 Si at 2.17 Å and 2 Sc at 2.64 Å, where Se had 1 Si at 2.29 Å and 2 Sc at 2.74 Å. At a charge of +1, it has 2 Si at 2.25 Å and 2 Sc at 2.71 Å, where Se had 1 Si at 2.29 Å and 2 Sc at 2.74 Å, and lies 0.9 Å off the site, and one Se atom has moved 0.9 Å towards the defect's site.", "With self-interaction taken out, the study in r²SCAN traps a hole 1.00 eV from the valence-band top, at a charge of 0. Methods can differ by half an eV or more on such a carrier, even on one structure.", "The charge 0 is stable by only 0.04 eV, which is within this method's error, so it may not be stable at all."]}, "run_times": {"this_property": ["Our DFT code, r²SCAN single point, 2 runs (10 atoms): 7 s (50 k-points) and 13 s (196 k-points) on 4 vCPUs (AMD EPYC).", "Our DFT code, r²SCAN single point with band energies, 4 runs (10 atoms): from 7 s (98 k-points, bands at 4 k-points) to 16 s (50 k-points, bands at 65 k-points) on 4 vCPUs (AMD EPYC), summing to 48 s.", "Our DFT code, HSE06 single point with band energies (10 atoms, 81 k-points, bands at 3 k-points): 13 min on 16 vCPUs (AMD EPYC).", "Our DFT code, r²SCAN DFPT Γ-point phonons, permittivity and Born charges with their ground state (10 atoms, 81 k-points, further k-points of its own for the field's response): 57 s on 16 vCPUs (AMD EPYC).", "pydefect, finite-size charge corrections, 41 runs: 2 to 4 s each on 4 vCPUs, summing to 2.2 min.", "Its runs, timed or not, include those on the perfect crystal, and the semilocal search for the defect's structures."]}}